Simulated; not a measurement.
{"formula": "V2AuAl", "space_group": "I4/mmm", "property": "magnetocrystalline anisotropy and orbital moments", "method": {"name": "r²SCAN with spin–orbit coupling, in the projected form, by second variation, summed by tetrahedra", "program": "dft", "known_error": "On 20 ferromagnetic metals in our tests, given their measured structures and orders, it had the measured easy direction for 16 and the anisotropy constant within a factor of two for 10, but another order can reverse its sign. r²SCAN has no unique form for spins that can tilt. On 60 random magnets with small cells, in the DFT code but with smearing, older PAW data and coarser k-meshes, the spin–orbit part in its multicollinear form, which we trust less, differed from the projected form's by a median of 21%, and had the other sign for 6. In the projected form, second variation came within 10% of self-consistent runs for 56 of the 58 of those that had both."}, "notes": ["In the calculated order, spins are opposed in all of the V–V pairs at 2.64 Å and in none at 3.73 Å. The real crystal's pattern can be another.", "The anisotropy is for 0 K, and includes the dipolar energy. We haven't tested the orbital moments against measurements.", "The remaining notes are on the crystal's structure and ground state.", "r²SCAN can give a metal moments that are too large, or that the real one lacks, and can choose the wrong order.", "r²SCAN's large moments on V made several metals' volumes over 5% too large in our tests."], "values": {"anisotropy_constant_MJ_per_m3": 0.27, "anisotropy_energy_meV_per_magnetic_atom": 0.05, "easy_axis": "c", "direction_is_clear_of_the_k_point_error": false, "orbital_moments_μB": {"spins along c": {"V": -0.023}, "spins along a": {"V": -0.019}}}, "structure": {"cell": {"a": 3.728, "c": 8.557}, "sites": [["V", "4d", 0, 0.5, 0.25], ["Au", "2a", 0, 0, 0], ["Al", "2b", 0, 0, 0.5]], "relaxed_in": "r²SCAN", "starting_structure": "a calculated one from the Alexandria database"}, "ground_state": {"method": "r²SCAN", "program": "dft", "energy_above_hull_meV_per_atom": 0, "magnetic_order": "antiferromagnetic"}, "notes_on_the_results": {"notes": ["Spin–orbit coupling is added to the collinear state by second variation. In r²SCAN the spin moments within atomic spheres are V ±1.57 μB.", "The easiest direction comes out as c. Spins along a cost 0.050 meV per magnetic atom more, and along b, the hardest, 0.050. The barrier between the first two is K = 0.268 MJ/m³, to within about 0.201 from the k-points and how they are summed. K is too near its error, so which direction is easier isn't settled.", "In meV per magnetic atom, the energy along a less that along c is made of +0.0112 from spin–orbit coupling in second variation with smearing, +0.0224 from removing the smearing and +0.0162 from the dipolar fields between the atoms (without a sample's shape). Half the change in each element's spin–orbit energy is V +0.0016, Au +0.0100, Al +0.0001. That splits what two elements cause together equally between them, and would add up to the first part if second order were exact. The shares leave out what removing the smearing adds, so they are at best a rough guide to which element causes the anisotropy.", "Orbital moments are means over a site's atoms, projected on orthogonalised (Löwdin) atomic orbitals, in second variation, and positive where parallel to the atom's spin.", "The dipolar part is summed over the spin density of the run without spin–orbit coupling. It leaves out each atom's field on itself, taking an atom to be all the points that lie nearest to it. With touching spheres as the atoms, it would be +0.0184 meV per magnetic atom, in place of +0.0162.", "In its projected form, r²SCAN sees the spin density only along the direction that is being tested, so a tilt of the spins away from that direction has no exchange field.", "The finest k-mesh has 16,200 points. The directions' energies are summed on it by tetrahedra, which have no smearing but converge more slowly with the k-mesh. The density, the spin and orbital moments and the elements' shares have a Gaussian smearing of 0.1 eV. The PAW data and the cutoff, of 462 eV, are the defaults of the DFT code.", "The remaining notes are on the crystal's structure and ground state.", "The crystal's relaxation began in space group Immm with 4 atoms in the primitive cell, and ended within 0.03 Å of the higher symmetry of space group I4/mmm."]}, "run_times": {"this_property": ["r²SCAN single point (4 atoms, 600 k-points, spin-polarised): 22 s on 4 vCPUs (Intel Xeon).", "NumPy and SciPy, dipolar sum over the spin density: 2 s on 4 vCPUs (Intel Xeon).", "r²SCAN single point with force-theorem magnetic anisotropy, continued from the converged state, 2 runs (4 atoms, 600 k-points, spin-polarised): 3.3 min (4,800-point k-mesh for the non-self-consistent bands) and 7.2 min (16,200-point k-mesh for the non-self-consistent bands) on 4 vCPUs (Intel Xeon).", "Together these used 43 vCPU-minutes."]}}